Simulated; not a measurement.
{"material": "amorphous Si₂Tm₂O₇ on 4H-SiC", "family": "amorphous insulators on GaN and silicon carbide", "design": {"channel": "4H-SiC", "host": "Si", "guest": "Tm", "share": 0.5, "nitrogen": 0}, "what": "one cell of amorphous Si₂Tm₂O₇", "formula": "Tm20O70Si20", "method": "Quenched from the melt with the learned potential PET-MAD, which also gave the vibrations, and relaxed with its cell in r²SCAN (our DFT code). The gap with vibrations is from one snapshot, so its difference from the gap at rest is noisy. A gap is at Γ. It passes over one filled level for every 20 anions, and up to as many empty ones that are spread over fewer than ten atoms. The optical permittivity is from r²SCAN in VASP.", "check_against_measurements": {"summary": "Barriers for holes were compared with 18 photoemission values from three groups, mostly of simple oxides on GaN. A change of insulator within one group's values was 0.63 eV off, against 1.03 eV for predicting no change, but among the metal oxides alone it was hardly better than predicting no change. Barriers for electrons failed the same check (1.6 eV off, no better than no change), and oxynitrides, the interface's own dipole and the other properties are unchecked.", "properties": {"barrier for holes": {"bar": "missed, with an error in a change of 0.63 eV, where 0.5 was allowed and predicting no change gives 1.03", "least_change_taken_as_resolved": "0.65 eV"}}, "failed": {"barrier for electrons": "an error in a change of 1.63 eV, against a bar of 0.50 and 1.60 for predicting no change"}}, "known_limit": "Against 12 measured cases on GaN and SiC, ten of this method's conduction edges were within about 0.8 eV, as often high as low. MgO's was about 3 eV too low, and that of an oxide of Al and Ti 1.5 eV too high. So a change in the barrier for electrons between insulators was no better than predicting none. Where our DFT code holds a lanthanide's 4f shell in the core, it uses pslibrary's PAW files with an added f projector. That projector was set by agreement with VASP, so a repeat in VASP isn't wholly independent.", "caveats": ["The learned potential treated Tm as Lu. DFT has Tm with its 4f shell in the core, so the edges leave out any 4f levels.", "By our own rule, a cell is partly crystallised if its cations' strongest Bragg peak is over half a perfect crystal's. Glassy ones have 0.15 to 0.4 of it, and some lie between.", "The hybrid's gaps of these glasses can miss those of real films by about 2 eV either way. Silica's is 9.9 eV against a measured 8.9 (Afanas'ev and Stesmans, 2000), and MgO's barriers on GaN are 2.3 eV for holes and 0.1 for electrons, against a measured 1.2 and 2.8 (Supardan and colleagues, 2019)."], "quench_ps": 14.4, "partly_crystallised": false, "density_g_cm3": 5.251, "optical_permittivity_zz": 2.761, "gap_ev": {"r2scan": 4.684, "hse06": 5.747, "dielectric_dependent_pbe0": 7.573, "dielectric_dependent_pbe0_with_vibrations": 7.436}, "cations": {"Si": {"anions_around": 4.0, "median_bond_angstrom": 1.629}, "Tm": {"anions_around": 6.0, "median_bond_angstrom": 2.241}}, "largest_force_left_ev_angstrom": 0.031, "structure_from_learned_potential": {"lattice_angstrom": [[11.7, 0.0, 0.0], [0.0, 11.7, 0.0], [0.0, 0.0, 11.7]], "sites_fractional": [["Si", 0.2671, 0.7203, 0.4033], ["O", 0.8949, 0.999, 0.8993], ["O", 0.3256, 0.1146, 0.168], ["Si", 0.8785, 0.1886, 0.6757], ["O", 0.08, 0.147, 0.1754], ["O", 0.1466, 0.2963, 0.6317], ["O", 0.7712, 0.7135, 0.0865], ["Tm", 0.6947, 0.2466, 0.2834], ["O", 0.6444, 0.1219, 0.4055], ["O", 0.1131, 0.0722, 0.916], ["O", 0.1635, 0.7329, 0.494], ["O", 0.9712, 0.5749, 0.0243], ["O", 0.8589, 0.2044, 0.3336], ["O", 0.343, 0.1487, 0.8918], ["Tm", 0.0749, 0.6126, 0.1754], ["Si", 0.8931, 0.7528, 0.5746], ["Tm", 0.339, 0.922, 0.2273], ["O", 0.4772, 0.7885, 0.2083], ["Si", 0.8246, 0.6705, 0.3501], ["Tm", 0.0023, 0.2883, 0.267], ["O", 0.8898, 0.3668, 0.1387], ["Si", 0.5421, 0.6179, 0.6805], ["Si", 0.8311, 0.2864, 0.0395], ["O", 0.3438, 0.5174, 0.2182], ["Tm", 0.8689, 0.8638, 0.0097], ["O", 0.7263, 0.2154, 0.1], ["O", 0.5032, 0.0315, 0.2484], ["O", 0.2752, 0.8448, 0.0807], ["O", 0.9872, 0.1585, 0.7644], ["Tm", 0.1608, 0.8815, 0.9507], ["Tm", 0.4521, 0.0677, 0.5427], ["O", 0.9135, 0.8646, 0.4925], ["O", 0.3987, 0.1575, 0.3889], ["O", 0.6363, 0.0138, 0.8245], ["Si", 0.6014, 0.0048, 0.3461], ["Si", 0.7588, 0.7048, 0.7796], ["O", 0.5638, 0.1379, 0.6542], ["Tm", 0.8366, 0.0394, 0.419], ["O", 0.3599, 0.3881, 0.5364], ["O", 0.5468, 0.9289, 0.4475], ["O", 0.9173, 0.3102, 0.6196], ["Tm", 0.5206, 0.7406, 0.4122], ["Si", 0.6514, 0.5031, 0.2795], ["O", 0.292, 0.3384, 0.3189], ["O", 0.574, 0.6481, 0.5526], ["Si", 0.0383, 0.3513, 0.5629], ["Si", 0.2445, 0.4196, 0.2163], ["Tm", 0.6523, 0.8156, 0.1752], ["Tm", 0.4279, 0.4633, 0.3789], ["O", 0.7818, 0.7622, 0.6572], ["Si", 0.99, 0.637, 0.8993], ["O", 0.3771, 0.3, 0.7364], ["O", 0.9969, 0.724, 0.6569], ["Tm", 0.0501, 0.8321, 0.3739], ["Tm", 0.2365, 0.4764, 0.9148], ["Si", 0.4045, 0.7544, 0.8511], ["O", 0.3457, 0.8352, 0.3973], ["Tm", 0.1965, 0.1808, 0.7582], ["O", 0.5625, 0.2219, 0.8627], ["O", 0.4969, 0.4861, 0.6894], ["O", 0.6494, 0.6225, 0.7708], ["O", 0.0519, 0.4858, 0.5572], ["O", 0.0259, 0.9328, 0.0964], ["O", 0.2764, 0.5042, 0.7243], ["O", 0.5077, 0.8409, 0.9001], ["O", 0.7861, 0.5477, 0.2851], ["O", 0.6232, 0.3961, 0.362], ["O", 0.089, 0.5748, 0.8286], ["O", 0.2904, 0.1131, 0.6011], ["O", 0.6429, 0.4622, 0.1458], ["O", 0.7582, 0.3792, 0.9634], ["O", 0.0131, 0.7715, 0.9287], ["Tm", 0.8, 0.535, 0.0645], ["O", 0.1116, 0.4548, 0.2501], ["O", 0.7107, 0.7465, 0.3407], ["Tm", 0.2158, 0.1953, 0.0315], ["Tm", 0.1332, 0.6117, 0.6455], ["O", 0.1647, 0.9553, 0.279], ["O", 0.1982, 0.5973, 0.0514], ["O", 0.9292, 0.2096, 0.9784], ["O", 0.5508, 0.5899, 0.306], ["O", 0.7125, 0.9585, 0.2818], ["O", 0.4467, 0.7092, 0.7255], ["O", 0.6774, 0.9278, 0.0319], ["O", 0.8637, 0.6504, 0.4811], ["O", 0.8579, 0.6307, 0.8458], ["O", 0.8666, 0.0929, 0.5825], ["O", 0.9423, 0.71, 0.2816], ["Si", 0.9752, 0.1064, 0.8949], ["Si", 0.4237, 0.2559, 0.86], ["O", 0.5123, 0.2523, 0.1988], ["O", 0.2337, 0.36, 0.0942], ["O", 0.962, 0.9869, 0.303], ["O", 0.7631, 0.1952, 0.756], ["Si", 0.4274, 0.1565, 0.2507], ["O", 0.3976, 0.6458, 0.9383], ["Si", 0.6358, 0.1404, 0.7687], ["Si", 0.3746, 0.425, 0.6698], ["Tm", 0.3513, 0.6755, 0.1105], ["Si", 0.0588, 0.012, 0.2067], ["O", 0.4235, 0.361, 0.9499], ["O", 0.1762, 0.3067, 0.8866], ["O", 0.2844, 0.8204, 0.8363], ["O", 0.3577, 0.6215, 0.4356], ["Si", 0.6311, 0.9026, 0.9046], ["O", 0.067, 0.2901, 0.4378], ["O", 0.7335, 0.8132, 0.8636], ["Tm", 0.5852, 0.3265, 0.0352], ["Tm", 0.2488, 0.2478, 0.4799], ["O", 0.1988, 0.712, 0.2794]]}, "structure_after_r2scan": {"lattice_angstrom": [[11.67, 0.04, -0.033], [0.04, 11.761, 0.135], [-0.033, 0.135, 11.661]], "sites_fractional": [["Si", 0.2706, 0.7199, 0.4071], ["O", 0.8959, 0.9969, 0.8978], ["O", 0.3236, 0.119, 0.1722], ["Si", 0.8756, 0.1913, 0.6708], ["O", 0.077, 0.1435, 0.1712], ["O", 0.1439, 0.2982, 0.6296], ["O", 0.7704, 0.7124, 0.0864], ["Tm", 0.6967, 0.2508, 0.2832], ["O", 0.6492, 0.1204, 0.4032], ["O", 0.1111, 0.0735, 0.9157], ["O", 0.1671, 0.7286, 0.4985], ["O", 0.9727, 0.5721, 0.0283], ["O", 0.8619, 0.2025, 0.3305], ["O", 0.3405, 0.1463, 0.8936], ["Tm", 0.0769, 0.6168, 0.1769], ["Si", 0.8921, 0.7511, 0.5763], ["Tm", 0.339, 0.9251, 0.2317], ["O", 0.476, 0.793, 0.2135], ["Si", 0.8268, 0.6699, 0.3505], ["Tm", 0.0028, 0.2876, 0.2612], ["O", 0.8872, 0.3653, 0.1325], ["Si", 0.5421, 0.6154, 0.6844], ["Si", 0.8268, 0.2859, 0.0355], ["O", 0.3443, 0.5152, 0.2159], ["Tm", 0.8708, 0.8616, 0.0111], ["O", 0.7227, 0.2164, 0.0993], ["O", 0.5031, 0.0351, 0.2492], ["O", 0.2773, 0.8498, 0.0835], ["O", 0.9836, 0.162, 0.7628], ["Tm", 0.1625, 0.8804, 0.9512], ["Tm", 0.4453, 0.0552, 0.5471], ["O", 0.9133, 0.8642, 0.4947], ["O", 0.3978, 0.1538, 0.3928], ["O", 0.6461, 0.018, 0.8196], ["Si", 0.6031, 0.0054, 0.3459], ["Si", 0.7575, 0.7034, 0.7821], ["O", 0.5553, 0.1378, 0.6526], ["Tm", 0.8367, 0.0378, 0.4185], ["O", 0.359, 0.3918, 0.537], ["O", 0.55, 0.9269, 0.4475], ["O", 0.9137, 0.3115, 0.6108], ["Tm", 0.5239, 0.7396, 0.4123], ["Si", 0.6551, 0.5051, 0.2788], ["O", 0.2944, 0.3368, 0.3187], ["O", 0.5762, 0.6457, 0.5562], ["Si", 0.0359, 0.3527, 0.557], ["Si", 0.2445, 0.4192, 0.216], ["Tm", 0.6512, 0.816, 0.1743], ["Tm", 0.4321, 0.4619, 0.3772], ["O", 0.7797, 0.7584, 0.6574], ["Si", 0.9914, 0.6355, 0.9027], ["O", 0.3741, 0.2977, 0.7355], ["O", 0.9958, 0.721, 0.6606], ["Tm", 0.0514, 0.8309, 0.3775], ["Tm", 0.2327, 0.4717, 0.9198], ["Si", 0.4107, 0.7578, 0.8521], ["O", 0.3468, 0.8358, 0.4043], ["Tm", 0.193, 0.1814, 0.7582], ["O", 0.5608, 0.2206, 0.8614], ["O", 0.4964, 0.4844, 0.6941], ["O", 0.6486, 0.6207, 0.7776], ["O", 0.0489, 0.4869, 0.551], ["O", 0.0289, 0.9289, 0.0967], ["O", 0.2758, 0.5014, 0.7278], ["O", 0.5113, 0.8506, 0.8882], ["O", 0.7895, 0.5479, 0.2889], ["O", 0.6249, 0.3985, 0.3634], ["O", 0.0872, 0.571, 0.8314], ["O", 0.2857, 0.1117, 0.6033], ["O", 0.6483, 0.4605, 0.1465], ["O", 0.7526, 0.3788, 0.9575], ["O", 0.0143, 0.7686, 0.9303], ["Tm", 0.7974, 0.5365, 0.0513], ["O", 0.1127, 0.4565, 0.2498], ["O", 0.712, 0.7457, 0.3412], ["Tm", 0.2137, 0.1944, 0.0322], ["Tm", 0.1313, 0.6064, 0.6458], ["O", 0.1637, 0.9553, 0.2816], ["O", 0.2003, 0.6049, 0.0503], ["O", 0.923, 0.207, 0.9753], ["O", 0.5528, 0.592, 0.3006], ["O", 0.7119, 0.9568, 0.2803], ["O", 0.4467, 0.7074, 0.7271], ["O", 0.6812, 0.9279, 0.0283], ["O", 0.8661, 0.6507, 0.4829], ["O", 0.8563, 0.6283, 0.8528], ["O", 0.8662, 0.093, 0.5821], ["O", 0.9437, 0.7129, 0.2828], ["Si", 0.9723, 0.1063, 0.8933], ["Si", 0.4212, 0.2521, 0.8598], ["O", 0.5107, 0.2561, 0.2026], ["O", 0.229, 0.3601, 0.0947], ["O", 0.9592, 0.983, 0.2999], ["O", 0.758, 0.2031, 0.7465], ["Si", 0.4268, 0.1589, 0.2539], ["O", 0.414, 0.6558, 0.9482], ["Si", 0.6334, 0.1442, 0.7641], ["Si", 0.3741, 0.4246, 0.6711], ["Tm", 0.3535, 0.679, 0.1154], ["Si", 0.0573, 0.0093, 0.2056], ["O", 0.4178, 0.3561, 0.9487], ["O", 0.1733, 0.3062, 0.8868], ["O", 0.2878, 0.8203, 0.8379], ["O", 0.3636, 0.6208, 0.4329], ["Si", 0.6363, 0.9063, 0.8997], ["O", 0.067, 0.2922, 0.4337], ["O", 0.7362, 0.8133, 0.862], ["Tm", 0.5825, 0.3288, 0.0348], ["Tm", 0.2495, 0.2502, 0.4812], ["O", 0.2018, 0.7143, 0.2826]]}, "run_times": ["r²SCAN and HSE06 on the channel's crystal in our DFT code (8 atoms): 8 s on 16 vCPUs (Intel Xeon).", "melt, quench and vibrations of the glass with PET-MAD, 6 runs (110 atoms): 1,064 to 2,421 s each on 4 vCPUs (AMD EPYC, Intel Xeon).", "r²SCAN relaxation of the glass in our DFT code, 6 runs (110 atoms): 230 to 1,278 s each on 16 vCPUs (AMD EPYC, Intel Xeon).", "levels of the glass in our DFT code, once with HSE06 and twice with dielectric-dependent PBE0, 6 runs (110 atoms): 222 to 451 s each on 16 vCPUs (AMD EPYC, Intel Xeon).", "melt and quench of the insulator on the channel with PET-MAD, 10 runs (279 atoms): 735 to 2,079 s each on 16 vCPUs (AMD EPYC, Intel Xeon).", "r²SCAN relaxation of the stack in our DFT code, 10 runs (375 atoms): 223 to 399 s each on 16 vCPUs (AMD EPYC, Intel Xeon)."]}